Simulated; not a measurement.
{"formula": "AgAu12Al6", "space_group": "R-3", "property": "relaxed structure and formation energy", "method": {"name": "r²SCAN", "program": "our DFT code", "known_error": "On alloys and other crystals with few anions or none in our tests, it missed measured formation enthalpies by 0.05 eV per atom and volumes by 1.5% on average. Its competing phases and elements may have used any of our builds. Put on one zero, their energies agreed within 0.13 meV per atom in nine of ten, but about one magnetic run in fifty ended in another state."}, "notes": ["The values with spin–orbit coupling rest on a further run, with no atom moved. All the others leave it out. In our tests on six compounds, our DFT code and VASP differed by 0.01 eV per atom on average in the coupling's effect on the formation energy.", "The hull is built from a list of measured and predicted phases of these elements, in the same method. Most of those were relaxed by a learned potential and then loosely by DFT, which in a few left the potential's cell as it was.", "In our tests the cohesive energies of 22 transition metals missed by 0.4 eV per atom on average, and a compound carries its elements' errors in proportion.", "The states at the Fermi level are averaged over about 0.1 eV.", "A label such as Au1 counts that element's sites, in the structure's order.", "The formation energy is relative to fcc Ag, fcc Au and fcc Al.", "Our list of phases has no other structure of this formula, so none was compared."], "values": {"formation_energy_eV_per_atom": -0.232, "energy_above_hull_meV_per_atom": 81, "cohesive_energy_eV_per_atom": 3.68, "band_gap_eV": 0.0, "states_at_fermi_level_per_eV_per_atom": 0.27, "unenhanced_sommerfeld_coefficient_mJ_per_K2_per_mol_of_atoms": 0.63, "density_g_per_cm3": 13.31, "volume_Å3_per_atom": 17.29, "magnetic_order": "none", "formation_energy_with_spin_orbit_eV_per_atom": -0.246, "band_gap_with_spin_orbit_eV": 0.0, "states_at_fermi_level_with_spin_orbit_per_eV_per_atom": 0.27, "dimensions_of_bonding": 3, "is_polar": false, "nearest_neighbours_Å": {"Au–Al": 2.52, "Ag–Au": 2.89}, "neighbours": {"Ag": "12 Au (6 at 2.89 and 6 at 3.19 Å) [distorted cuboctahedron]", "Au1": "3 Al (1 at 2.52, 1 at 2.68 and 1 at 3.10 Å), 6 Au at 2.82 to 2.95 Å and 1 Ag at 3.19 Å", "Au2": "5 Al (4 at 2.64 to 2.73 and 1 at 3.33 Å), 5 Au at 2.82 to 3.17 Å and 1 Ag at 2.89 Å", "Al": "9 Au (6 at 2.52 to 2.73 and 3 at 3.10 to 3.33 Å) and 3 Al (2 at 3.02 and 1 at 3.15 Å) [distorted cuboctahedron]"}, "shortest_distances_of_other_pairs_Å": {"Ag–Al": 3.87}, "lowest_mixture_of_other_formulas": [{"formula": "Au7Al4", "space_group": "P2_1/m", "share_of_atoms": 0.789, "formation_energy_eV_per_atom": -0.349, "structure_is_from": "our own calculations"}, {"formula": "AgAu", "space_group": "P4/mmm", "share_of_atoms": 0.105, "formation_energy_eV_per_atom": -0.079, "structure_is_by_analogy": true}, {"formula": "Au8Al3", "space_group": "R-3c", "share_of_atoms": 0.105, "formation_energy_eV_per_atom": -0.274, "structure_is_from": "the Materials Project"}], "energy_above_that_mixture_meV_per_atom": 81}, "structure": {"cell": {"a": 12.047, "c": 7.843}, "sites": [["Ag", "3a", 0, 0, 0], ["Au", "18f", 0.017, 0.1458, 0.3468], ["Au", "18f", 0.0587, 0.5002, 0.6807], ["Al", "18f", 0.0222, 0.7475, 0.2802]], "relaxed_in": "r²SCAN", "before_relaxation": {"source": "a calculated one from the Alexandria database", "space_group": "R-3", "cell": {"a": 12.254, "c": 7.673}, "sites": [["Ag", "3a", 0, 0, 0], ["Au", "18f", 0.0122, 0.145, 0.3455], ["Au", "18f", 0.0607, 0.4993, 0.6776], ["Al", "18f", 0.0211, 0.7497, 0.2993]]}}, "notes_on_the_results": {"notes": ["DFT reaches this structure both by itself and after a learned potential has taken the relaxation's first steps. No distortion of lower symmetry was looked for, except any that an order of spins or orbitals brings, so the crystal may be unstable against one.", "No lower state came from starting with parallel spins."]}, "run_times": {"relaxation_and_ground_state": ["The learned potential PET-MAD, first guess at the structure, which DFT may not use (19 atoms): 9 s on 4 vCPUs (AMD EPYC).", "Our DFT code, r²SCAN single point, 2 runs (19 atoms, 3×3×3 k-mesh, spin-polarised): 25 to 27 s each on 4 vCPUs (Intel Xeon).", "Our DFT code, r²SCAN single point, 4 runs (19 atoms): from 14 s (256 k-points) to 26 s (5×5×5 k-mesh, spin-polarised, light settings) on 16 vCPUs (Intel Xeon), summing to 72 s.", "Our DFT code, r²SCAN relaxation, 2 runs (19 atoms): 16 s (54 k-points, 5 steps) and 22 s (5×5×5 k-mesh, 8 steps) on 16 vCPUs (Intel Xeon).", "Our DFT code, r²SCAN single point with band energies (19 atoms, 162 k-points, bands at 149 k-points): 25 s on 16 vCPUs (Intel Xeon).", "Our DFT code, r²SCAN single point with density of states (19 atoms, 4×4×4 k-mesh, 8×8×8 k-mesh for the density of states): 19 s on 16 vCPUs (Intel Xeon).", "Our DFT code, r²SCAN+SOC single point with density of states (19 atoms, 4×4×4 k-mesh, 8×8×8 k-mesh for the density of states): 79 s on 16 vCPUs (Intel Xeon).", "Together these used 66 vCPU-minutes."]}}